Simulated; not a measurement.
{"formula": "NaTl2SbS4", "space_group": "Pmn2_1", "property": "Bader charges", "method": {"name": "r²SCAN+rVV10, with Bader's analysis of the density", "program": "our DFT code", "known_error": "In our tests on over 100 crystals, our DFT code's and VASP's mean charges of an element differed by 0.01 e in the median, and by about 0.3 e at most, in perchlorates, where our DFT code's match a calculation with all the electrons."}, "notes": ["A Bader charge is not an oxidation state: in a salt it's usually smaller, and in an alloy it also counts how the atoms share the space.", "Our own script averages the atoms' charges, and gives any maximum of the density on a bond between two like atoms of a non-metal or metalloid to those atoms.", "The values leave out spin–orbit coupling.", "The remaining notes are on the crystal's structure and ground state.", "The gap in r²SCAN+rVV10 is typically 20 to 30% too narrow, by our tests."], "structure": {"cell": {"a": 8.314, "b": 9.365, "c": 6.167}, "sites": [["Na", "2a", 0, 0.1016, 0], ["Tl", "4b", 0.2044, 0.349, 0.4841], ["Sb", "2a", 0, 0.8248, 0.5693], ["S", "2a", 0, 0.066, 0.4767], ["S", "2a", 0, 0.8103, 0.953], ["S", "4b", 0.2358, 0.7044, 0.4664]], "relaxed_in": "r²SCAN+rVV10", "starting_structure": "a calculated one from the Alexandria database"}, "values": {"mean_charges_e": {"Na": 0.87, "Tl": 0.6, "Sb": 1.66, "S": -0.93}, "mean_basin_volumes_Å3": {"Na": 10.5, "Tl": 32.4, "Sb": 19.2, "S": 35.3}}, "ground_state": {"method": "r²SCAN+rVV10", "program": "our DFT code", "energy_above_hull_meV_per_atom": 64, "magnetic_order": "none"}, "run_times": {"this_property": ["Our DFT code, r²SCAN+rVV10 single point with Bader charges (16 atoms, 72 k-points): 79 s on 4 vCPUs (Intel Xeon)."]}}